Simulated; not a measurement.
{"step": "cyclo[C(CH2CH3)(SiH3)CHCHCHCH]* → (EtCp)* + SiH3*", "abbreviations": {"EtCp": "ethylcyclopentadienyl, C7H9"}, "face": "NiSi₂(111)", "about": "Part of a network of reactions for the thermal atomic layer deposition of NiSi2 on itself. The slab was cut from the crystal at rev-vdW-DF2's lattice (a = 5.437 Å), and is 10.9 Å thick, with its lowest 50% of atoms held and Si outermost. In rev-vdW-DF2 it had the lowest surface energy of 18 endings of 9 low-index faces that aren't polar, each in its smallest cell, at chemical potentials midway between those of the film's equilibria with its two neighbouring solids. In rev-vdW-DF2's tests of this slab with Cl, CO and an adatom, a finer k-mesh than the energies' moved an energy of adsorption by up to 0.02 eV (2.5%), a wider cell (where the site was the same) by 0.009 eV (1.1%), and more held layers by 0.01 eV (1.2%), where the percentages are of those energies' mean size.", "method": "Plane-wave PAW DFT in our DFT code. rev-vdW-DF2 made the structures and vibrations, from starts that learned potentials proposed, and r²SCAN+rVV10, optB88-vdW and RPBE are single points on those structures. optB88-vdW is close kin to rev-vdW-DF2, so their agreement shows little, and RPBE has no dispersion, so it binds large fragments too weakly. A star marks what is adsorbed. Each fragment is alone in its cell on a clean face, where a film that grows is crowded and rough. Energies are electronic, with no zero-point energy unless they say so. The slab is Ni36Si72, with its lowest 54 atoms held, in a cell of 1.15 nm² by 32.5 Å, with a dipole correction. Its k-mesh is 2×2 shifted for structures and 3×3 shifted for energies, which are extrapolated from a Gaussian smearing of 0.2 eV. Each energy had a search for lower electronic states. rev-vdW-DF2's also tested for a magnet, and the other methods have spin only where it found one. Wavenumbers are with the slab held still, so by the reduced mass the stretch of a bond to one of its atoms is too low, by up to about half where that atom is much the lighter. Reactants and products are each at their lowest found, and apart, from runs that aren't among those timed here. For a metal complex that any cycle doses, a whole silane, H2, O2, O3 and N2O, that is only among the forms in which it lands from the gas. Free molecules and solids were relaxed in rev-vdW-DF2 too, in cells and meshes of their own, and each method has one cutoff for them and the slab. Atoms count as bonded within 1.22 times the sum of their covalent radii plus 0.1 Å, and hollows of different stacking aren't told apart.", "search": "The learned potential PET-MAD began 18 scans and 40 guesses with the bonds half made, and refined the lowest, which it also tried at 24 other places. Another learned potential climbed from 32 copies of the lowest tops. DFT tried 3 of the lowest paths, and a lower one may exist. Moves between sites and conformers are taken to be faster than the step. One calculator jumped between all these structures, which is the likely cause of any warning on its trajectory's energy.", "known_errors": ["Against 15 barriers of small molecules on Ru, Rh, Ir and NiAl, derived from measurements (three are those of functionals that match molecular beams, one of them RPBE), the mean absolute error was 0.41 eV (46% of the mean size) in rev-vdW-DF2, 0.50 (55%) in r²SCAN+rVV10, 0.35 (39%) in optB88-vdW and 0.16 (18%) in RPBE. On average rev-vdW-DF2 put the 7 from the gas 0.56 eV (77%) too low, the 5 splittings on the surface 0.29 eV (31%) too low and the 3 recombinations 0.28 eV (22%) too high. In rev-vdW-DF2, 29 differences between them of over 0.2 eV (0.87 on average) were 58% off, and 86% had the right sign. So rev-vdW-DF2 missed our pass mark (0.2 eV and 25%, with differences under 50% off and 85% right in sign). RPBE met it. Trends between faces are barely tested. No measured case had a halogen, a precursor or a large ligand, or was on Mo or a silicide.", "A random 162 steps were searched again on PET-MAD alone, about three times as hard and from another seed. In rev-vdW-DF2 its top was over 0.1 eV lower (about 14% of a typical barrier) in 24, and that much higher in 11. Only 10 of the lower ones were converged saddles that lead to the products, and those were at most 0.5 eV lower.", "As a test of the program alone, VASP made r²SCAN+rVV10 single points on the same structures for 1099 steps of smaller fragments without spin. Its barriers differed from our DFT code's by a mean 0.004 eV (0.6% of their mean size), and by at most 0.03."], "outcome": "The top is a saddle that was converged on DFT's forces, with a negative curvature along its mode. DFT relaxations from its two sides gave the structures before and after it. Those could stop at 0.05 eV/Å, so either may be a shelf and no true minimum.", "top_above_the_reactants_eV": {"rev-vdW-DF2": 0.78, "r²SCAN+rVV10": 0.84, "optB88-vdW": 0.84, "RPBE": 0.7, "range": "0.14 eV, 18% of their mean size (0.06 eV without RPBE)"}, "top_above_the_free_molecule_eV": {"rev-vdW-DF2": -0.09, "r²SCAN+rVV10": -0.13, "optB88-vdW": -0.13, "RPBE": 1.13, "range": "1.26 eV, 341% of their mean size (0.04 eV without RPBE)", "signs": "differ, but only by RPBE's"}, "reaction_energy_eV": {"rev-vdW-DF2": -0.85, "r²SCAN+rVV10": -0.97, "optB88-vdW": -0.85, "RPBE": -1.01, "range": "0.16 eV, 17% of their mean size (0.12 eV without RPBE)", "signs": "agree"}, "rates": {"about": "By transition-state theory, at kT/h over the highest in free energy of the top and the two sides, with no tunnelling, diffusion or count of equivalent paths. Where two fragments meet, a constant is per site, and is to be multiplied by both coverages. The adsorbate's atoms vibrate harmonically on a rigid slab, with imaginary modes and those under 50 cm⁻¹ raised to that, which understates the entropy of what is loosely bound.", "°C": [200, 300, 400], "forward": {"rev-vdW-DF2_zero_point_change_to_the_top_eV": -0.04, "rev-vdW-DF2_prefactor_over_the_top_at_300_°C_per_s": "1.6e+13", "log10_rate_constant_per_s": {"rev-vdW-DF2": [5.3, 6.7, 7.8], "r²SCAN+rVV10": [4.6, 6.2, 7.3], "optB88-vdW": [4.6, 6.2, 7.3], "RPBE": [6.1, 7.4, 8.3], "range": [1.5, 1.2, 1.0], "range_without_RPBE": [0.7, 0.5, 0.5]}}, "backward": {"rev-vdW-DF2_zero_point_change_to_the_top_eV": -0.01, "rev-vdW-DF2_prefactor_over_the_top_at_300_°C_per_s": "4.1e+11", "log10_rate_constant_per_s": {"rev-vdW-DF2": [-5.6, -2.6, -0.5], "r²SCAN+rVV10": [-7.6, -4.2, -1.9], "optB88-vdW": [-6.4, -3.2, -1.0], "RPBE": [-6.5, -3.4, -1.2], "range": [2.0, 1.6, 1.4], "range_without_RPBE": [2.0, 1.6, 1.4]}}, "from_the_gas": {"about": "Of an ideal gas that is trapped at every collision, and then either leaves or takes this step, on 15 sites a nm².", "collisions_per_site_and_s_at_10_Pa": [7200.0, 6600.0, 6100.0], "log10_chance_per_collision": {"rev-vdW-DF2": [-4.6, -4.6, -4.7], "r²SCAN+rVV10": [-4.1, -4.3, -4.3], "optB88-vdW": [-4.2, -4.3, -4.4], "RPBE": [-17.6, -15.4, -13.8], "range": [13.5, 11.1, 9.5], "range_without_RPBE": [0.5, 0.3, 0.4]}}}, "in_rev-vdW-DF2": {"apart": {"cyclo[C(CH2CH3)(SiH3)CHCHCHCH]*": "C to 1 Si (×2)", "(EtCp)*": "C to 1 Si", "SiH3*": "Si to 1 Si"}, "along_the_path": {"before": {"eV_against_the_top_on_the_structures_mesh": -0.4, "parting_C8–Si9_Å": 1.93, "bonded": "no bond to the slab"}, "top": {"eV_against_the_top_on_the_structures_mesh": 0.0, "parting_C8–Si9_Å": 2.09, "bonded": "Si to 1 Si; C to 1 Si"}, "after": {"eV_against_the_top_on_the_structures_mesh": -1.24, "parting_C8–Si9_Å": 3.88, "bonded": "Si to 1 Si; C to 1 Si"}}, "at_the_top": {"bonds_to_the_slab_Å": {"Si9–Si(s)": [2.92], "C19–Si(s)": [2.17]}, "own_bonds_Å": {"C1–C5": 1.53, "C5–C8": 1.52, "C8–Si9": 2.09, "Si9–H10": 1.49, "Si9–H11": 1.48, "Si9–H12": 1.51, "C8–C13": 1.44, "C13–C15": 1.4, "C15–C17": 1.39, "C8–C19": 1.51, "C17–C19": 1.44}, "bader_charge_e": -0.11, "bader_charges_e": {"C1": 0.03, "C5": 0.06, "C8": -0.4, "Si9": 2.4, "C13": -0.05, "C15": -0.02, "C17": -0.03, "C19": -0.38}, "work_function_eV": {"clean": 4.74, "with_it": 3.85}, "largest_move_of_a_slab_atom_Å": 0.12, "wavenumbers_cm-1": "119i 46 57 81 98 121 133 149 176 195 215 233 323 336 400 545 587 599 622 728 734 749 756 764 791 812 833 888 889 916 947 1002 1013 1043 1058 1081 1154 1201 1206 1288 1309 1356 1360 1409 1421 1442 1445 1446 1930 2141 2180 2921 2938 2940 2954 3001 3011 3086 3096 3129", "structure_Å": "C1 0.00 0.00 3.94; H2 -0.93 0.57 4.11; H3 0.61 0.56 3.22; H4 0.56 -0.04 4.89; C5 -0.32 -1.40 3.42; H6 -0.87 -1.32 2.47; H7 -1.00 -1.92 4.13; C8 0.92 -2.25 3.22; Si9 0.29 -4.10 2.48; H10 -0.60 -4.72 3.51; H11 1.61 -4.76 2.35; H12 -0.55 -3.40 1.43; C13 1.65 -2.81 4.33; H14 1.17 -3.17 5.24; C15 3.01 -2.89 4.02; H16 3.78 -3.36 4.64; C17 3.23 -2.30 2.78; H18 4.19 -2.20 2.28; C19 1.98 -1.85 2.21; H20 1.94 -0.80 1.89; Si(s) -0.17 -5.69 0.08; Si(s) 1.81 -2.34 0.11"}}, "notes": ["cyclo[C(CH2CH3)(SiH3)CHCHCHCH]* is taken as it lands from the gas, with no full bond from its Si to the slab. A form with one may be much lower, and may be the one in which it lands on another face.", "In RPBE the reactant lies above the free molecule at this structure, so that method's rates here mean little."], "run_times": ["a search for a fragment's poses with the learned potential PET-MAD (128 atoms): 1,430 s on 16 vCPUs (AMD EPYC).", "a search for a step's saddles with the learned potential PET-MAD (128 atoms): 2,885 s on 16 vCPUs (AMD EPYC).", "rev-vdW-DF2 search for a saddle and its ends in our DFT code, with the learned potential PET-MAD choosing the steps, 2 runs (128 atoms): 1,086 to 2,194 s each on 16 vCPUs (AMD EPYC, Intel Xeon).", "rev-vdW-DF2 relaxation of a slab in our DFT code (108 atoms): 33 s on 16 vCPUs (AMD EPYC).", "rev-vdW-DF2 single point on a slab in our DFT code, with a search for lower electronic states, 3 runs (108 to 128 atoms): 47 to 630 s each on 16 vCPUs (AMD EPYC, Intel Xeon).", "r²SCAN+rVV10 single point on a slab in our DFT code, with a search for lower electronic states, 2 runs (108 to 128 atoms): 230 to 285 s each on 16 vCPUs (AMD EPYC).", "optB88-vdW single point on a slab in our DFT code, with a search for lower electronic states, 2 runs (108 to 128 atoms): 97 to 104 s each on 16 vCPUs (AMD EPYC).", "RPBE single point on a slab in our DFT code, with a search for lower electronic states, 2 runs (108 to 128 atoms): 42 to 63 s each on 16 vCPUs (AMD EPYC).", "searches for saddles and their ends with a learned potential, and not DFT (128 atoms): 80 s on one shared H100.", "rev-vdW-DF2 force constants of an adsorbate by finite differences in our DFT code, 4 runs (128 atoms): 451 to 1,151 s each on 16 vCPUs (AMD EPYC)."]}